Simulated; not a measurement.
{"formula": "CuAl2Cr3S8", "space_group": "R3m", "property": "refractive index and optical absorption", "method": {"name": "r²SCAN by independent particles, moved to HSE06's gap, without excitons, local fields, phonons or spin–orbit coupling", "program": "dft", "known_error": "We have no test on magnets, and in our tests on 54 other crystals with direct gaps over 1.2 eV, it missed the refractive index measured below the gap by 3% on average."}, "notes": ["In a magnet one shift for all transitions is crude, and those within an ion's own shell, which colour many such crystals, are missing. Its magnetic order, with its orbitals, has less symmetry than the given structure, and so adds to any difference between polarisations. Domains, or warmth, would average that part out.", "HSE06 can open a false gap in a magnetic chalcogenide, pnictide or intermetallic compound of V, Cr, Fe, Co or Ni that is really a metal, or make a real gap far too wide: in one of our tests three times the measured one.", "The onsets share the error of HSE06's gap. In our tests on 44 magnetic insulators of 3d metals, HSE06 missed the measured gap, mostly an edge of absorption, by 0.7 eV on average, and was usually too wide.", "The remaining notes are on the crystal's structure and ground state.", "r²SCAN can choose the wrong magnetic order, or give one to a crystal that really has none."], "caution": "Some of these results are doubtful; see the notes after them.", "structure": {"cell": {"a": 7.019, "c": 17.247}, "sites": [["Cu", "3a", 0, 0, 0], ["Al", "3a", 0, 0, 0.2509], ["Al", "3a", 0, 0, 0.6333], ["Cr", "9b", 0.1707, 0.8293, 0.4584], ["S", "3a", 0, 0, 0.3826], ["S", "3a", 0, 0, 0.8678], ["S", "9b", 0.1571, 0.8429, 0.713], ["S", "9b", 0.1775, 0.8225, 0.2082]], "relaxed_in": "r²SCAN", "starting_structure": "a calculated one from the Materials Project"}, "values": {"refractive_index_at_long_wavelengths": 2.77, "electronic_permittivity": 7.7, "refractive_index_at_589_nm": 3.13, "refractive_index_at_589_nm_by_polarisation": {"across c": 3.11, "along c": 3.18}, "birefringence_at_long_wavelengths": 0.019, "birefringence_at_589_nm": 0.077, "abbe_number": null, "onset_of_direct_absorption_at_1_per_μm_eV": 2.39, "onset_above_band_gap_eV": 0.31, "onset_of_direct_absorption_at_10_per_μm_eV": 2.67, "direct_absorption_at_589_nm_per_μm": 0, "efficiency_of_an_ideal_solar_cell_0.5_μm_thick_by_direct_absorption_percent": 14.3}, "ground_state": {"method": "r²SCAN", "program": "dft", "energy_above_hull_meV_per_atom": 0, "magnetic_order": "antiferromagnetic"}, "notes_on_the_results": {"notes": ["Every transition is moved up by 0.83 eV, which makes the least direct gap 2.14 eV, as in HSE06. The band gap in HSE06 is 2.08 eV, and without phonons nothing is absorbed between the two.", "The transition across r²SCAN's least direct gap is weak: its Kane energy 2|p|²/m is 0.14 eV, as a mean over polarisations (0.19 across c and 0.04 along c). That is summed over the 2 transitions within about 0.03 eV of the lowest. The first transition at that point whose mean Kane energy is 1 eV or more lies 2.04 eV higher.", "Some polarisation reaches 1 per μm at 2.26 eV, and at 2.43 eV all of them do, a spread of 0.17 eV. By axis, it is first reached at 2.42 eV across c and 2.37 eV along c.", "Up to 9 eV, the mean ε₂, smoothed, has peaks of 7.3 at 3.5 eV, 7.7 at 4.8 eV and 8.1 at 6.3 eV.", "The mean index rises by 0.5350 from 656 to 486 nm, for an Abbe number of 4.0, which doesn't count, since the crystal absorbs at or near those wavelengths.", "Sunlight (AM1.5G) offers 12.9 mA/cm² above the band gap of 2.08 eV, of which a film 500 nm thick on a mirror, with no reflection at its front, absorbs 8.8 by direct transitions. With only the radiative loss of a perfect absorber with that gap, a film's efficiency would be 14.3%.", "The order of its spins splits polarisations that the given structure makes alike, so the spread of the onsets is unsure, and the birefringence may owe something to that order.", "The remaining notes are on the crystal's structure and ground state.", "Without a U, the gap in r²SCAN of a compound with moments on an open d shell can be several times too narrow."]}, "run_times": {"this_property": ["HSE06 single point with band energies (28 atoms, 18 k-points, bands at 6 k-points, spin-polarised): 3.5 min on 16 vCPUs (Intel Xeon).", "r²SCAN single point with independent-particle optics, 2 runs (28 atoms, 108 k-points, spin-polarised): 2.7 min (1 k-point for the optics, 68 empty bands) and 66 min (128 empty bands) on 16 vCPUs (AMD EPYC).", "Together these used 19 vCPU-hours."]}}